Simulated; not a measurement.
{"formula": "EuCu4Al8", "space_group": "I4/mmm", "property": "relaxed structure and formation energy", "method": {"name": "r²SCAN", "program": "dft", "known_error": "On alloys and other crystals with few anions or none in our tests, it missed measured formation enthalpies by 0.05 eV per atom and volumes by 1.5% on average. Its competing phases and elements may have used one too. Put on one zero, their energies agreed within 0.13 meV per atom in nine of ten, but about one magnetic run in fifty ended in another state."}, "notes": ["A learned potential took the relaxation's first steps, and DFT finished it. No distortion of lower symmetry was looked for, except any that an order of spins or orbitals brings, so the crystal may be unstable against one.", "The hull is built from a list of measured and predicted phases of these elements, in the same method. Most of those were relaxed by a learned potential and then loosely by DFT, which in a few left the potential's cell as it was.", "In our tests the cohesive energies of 22 transition metals missed by 0.4 eV per atom on average, and a compound carries its elements' errors in proportion.", "The states at the Fermi level are averaged over about 0.1 eV.", "A label such as Al1 counts that element's sites, in the structure's order.", "Our list of phases has no other structure of this formula, so none was compared.", "r²SCAN puts Eu's filled 4f levels too high, which narrows the gap of a compound of divalent Eu or closes it, and its volume can be 5% too small. It also binds trivalent Eu too weakly, by about 0.6 eV for each Eu atom beyond its usual error, in our test against measurement.", "r²SCAN can choose the wrong magnetic order in a metal."], "values": {"formation_energy_eV_per_atom": -0.324, "energy_above_hull_meV_per_atom": 0, "cohesive_energy_eV_per_atom": 3.9, "band_gap_eV": 0.0, "states_at_fermi_level_per_eV_per_atom": 0.22, "unenhanced_sommerfeld_coefficient_mJ_per_K2_per_mol_of_atoms": 0.53, "density_g_per_cm3": 5.23, "volume_Å3_per_atom": 15.19, "magnetic_order": "antiferromagnetic", "kind_of_order_is_decided_in_this_method": true, "net_moment_μB_per_formula_unit": 0.0, "dimensions_of_bonding": 3, "is_polar": false, "nearest_neighbours_Å": {"Cu–Cu": 2.55, "Cu–Al": 2.56, "Al–Al": 2.67, "Eu–Al": 3.06}, "neighbours": {"Eu": "12 Al (4 at 3.06 and 8 at 3.21 Å) and 8 Cu at 3.36 Å", "Cu": "2 Cu at 2.55 Å, 8 Al (4 at 2.56 and 4 at 2.69 Å) and 2 Eu at 3.36 Å [icosahedron]", "Al1": "9 Al (1 at 2.67, 4 at 2.79 and 4 at 3.18 Å), 4 Cu at 2.69 Å and 1 Eu at 3.06 Å", "Al2": "4 Cu at 2.56 Å, 6 Al (2 at 2.75 and 4 at 2.79 Å) and 2 Eu at 3.21 Å [distorted icosahedron]"}, "lowest_mixture_of_other_formulas": [{"formula": "EuCu2Al5", "space_group": "Immm", "share_of_atoms": 0.462, "formation_energy_eV_per_atom": -0.368, "structure_is_from": "Alexandria"}, {"formula": "CuAl2", "space_group": "Fm-3m", "share_of_atoms": 0.288, "formation_energy_eV_per_atom": -0.211, "structure_is_from": "the Materials Project"}, {"formula": "EuCu5Al7", "space_group": "Imm2", "share_of_atoms": 0.25, "formation_energy_eV_per_atom": -0.337, "structure_is_by_analogy": true}], "energy_above_that_mixture_meV_per_atom": -9}, "structure": {"cell": {"a": 8.793, "c": 5.109}, "sites": [["Eu", "2a", 0, 0, 0], ["Cu", "8f", 0.25, 0.25, 0.25], ["Al", "8i", 0.3482, 0, 0], ["Al", "8j", 0.2788, 0.5, 0]], "relaxed_in": "r²SCAN", "before_relaxation": {"source": "a calculated one from the Materials Project", "space_group": "I4/mmm", "cell": {"a": 8.789, "c": 5.112}, "sites": [["Eu", "2a", 0, 0, 0], ["Cu", "8f", 0.25, 0.25, 0.25], ["Al", "8i", 0.3486, 0, 0], ["Al", "8j", 0.2783, 0.5, 0]]}}, "notes_on_the_results": {"notes": ["The formation energy is relative to distorted bcc Eu (antiferromagnetic in r²SCAN), fcc Cu and fcc Al.", "The relaxed crystal is itself among the listed phases, one from the Materials Project, and the Materials Project or the COD lists a sample in its space group."]}, "run_times": {"relaxation_and_ground_state": ["r²SCAN single point, 2 runs (13 atoms, spin-polarised): 10 s (45 k-points) and 18 s (256 k-points, light settings) on 4 vCPUs (AMD EPYC).", "r²SCAN single point, 5 runs (spin-polarised): from 12 s (13 atoms, 500 k-points) to 25 s (26 atoms, 250 k-points) on 16 vCPUs (AMD EPYC), summing to 89 s.", "r²SCAN relaxation, 3 runs (spin-polarised): from 15 s (13 atoms, 180 k-points, 5 steps) to 37 s (26 atoms, 250 k-points, 4 steps) on 16 vCPUs (AMD EPYC), summing to 67 s.", "r²SCAN single point with band energies (26 atoms, 250 k-points, bands at 69 k-points, spin-polarised): 43 s on 16 vCPUs (AMD EPYC).", "Together these used 55 vCPU-minutes."]}}